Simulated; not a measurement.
{"property": "charge levels of a point defect", "host": "bixbyite In₂O₃", "formula": "In2O3", "space_group": "Ia-3", "defect": "an interstitial H", "symbol": "H_i", "method": "The defects' values and the gaps are calculated by DFT, and not measured. The main ones are the hybrid HSE06's, with PBE0's and r²SCAN's beside them where those were obtained. The program is the DFT code, a plane-wave PAW code, at 420 eV, with one mean-value k-point in each supercell. In every functional the cell is held at r²SCAN's lattice, and the host's sites and the distances between them are r²SCAN's. At each charge r²SCAN relaxed many starts in the small cell (sites, bonds made or broken, spins and random moves), and the best of those in the main cell. HSE06 then relaxed the best few at the charges that might be stable, with further starts where a carrier might settle on one atom. PBE0, whose gap is wider, relaxed HSE06's lowest states again. Charged cells have Kumagai and Oba's correction (Phys. Rev. B 89, 195205), by our own code, with the static permittivity. Band edges are the perfect crystal's in the same functional, a hybrid's from a coarse mesh plus r²SCAN's change to a fine one, and they aren't shifted to the measured gap. As a check of the size, r²SCAN's lowest structures were relaxed again in the large cell. There is no spin–orbit coupling, dispersion term or vibrational energy. Each run's spin is collinear and fixed. Open shells with no net spin were tried only on dangling bonds in a covalent crystal, or where some moments had turned over by themselves. Holes on separate anions were mostly tried only with parallel spins, so their net spin is undecided.", "known_error": "Against 60 measured levels of pairs, most of them in Si and none a deep one in an oxide, this method's HSE06 missed by 0.09 eV on average and by at most 0.42, so close levels or spins may be in the wrong order, and 14 of the 60 came out metastable or at or beyond a band's edge. Against 18 measured binding energies HSE06 missed by 0.21 eV on average and by at most 0.74, nearly always binding too strongly. Other functionals' values weren't checked against measurements. Levels in wide-gap oxides and nitrides are probably less sure, since they move with the share of exact exchange. The large cell moved about 95% of r²SCAN's levels and bindings by 0.09 eV or less, though it tends to move a layered host's further. Searching 61 defects again, with three times the random moves, found a lower state in HSE06 for 5 of them, by 0.2 to 0.5 eV, and at 7 of 183 stable charges.", "definitions": "Each charge has the lowest sites, shape and spin that were found for it, so a level may join states on unlike sites. Levels are thermodynamic. Stable charges, structures and unlabelled values are HSE06's. A level at or just beyond an edge is of a localised state, and may lie inside the real gap, above all where HSE06's is too narrow. Another functional's values are for the same charges, from its own valence band, and may lie outside its own gap. They're left out where no such state was obtained in it, or its lowest isn't counted. A state isn't counted if a carrier has over 30% of its weight spread on the far half of the atoms, so shallow, hydrogen-like levels are missing, and such a donor or acceptor shows as charged across the gap. Nor is one in which the host breaks down at an extreme charge, by joining its anions with more holes than the parts bring or by further atoms leaving their sites, though most that have a milder charge's shape do count, as do most pairs with v_O at +2. Such states weren't searched in full. A state's energy is its cell's less the perfect cell's, with its electrons exchanged at the valence band's top and no reservoir for its atoms. Its nearest atoms are in Å from its middle. An atom's moment is the spin in its share of the cell, which can be a neighbour's dangling bond's. A small v is a vacancy.", "band_gap_eV": {"HSE06": 2.6, "PBE0": 3.3, "r2SCAN": 1.66}, "stable_charges_in_HSE06": [1], "charge_transition_levels": [], "states": [{"method": "HSE06", "charge": 1, "stable_for_fermi_levels_eV": [0.0, 2.6], "net_spin_μB": 0, "structure": "One H lies between the sites, with 1 O at 0.98 Å.", "energy_eV": {"HSE06": -18.569}, "of_which_Kumagai_Oba_correction_eV": 0.156, "nearest_atoms": ["H 0.00 0.00 0.00", "O -0.67 0.38 -0.61", "O 1.28 0.56 1.11", "In 0.25 2.25 0.21", "O -0.99 -1.76 1.57", "In -2.40 -0.86 0.17", "O 1.40 -1.76 -1.24", "In -0.11 -0.87 -2.44", "O -1.37 -2.21 -1.19", "In 2.77 -0.80 0.18", "In 0.55 -0.80 2.73", "In 0.21 -3.00 0.18"]}], "search": {"charges_tried": [-1, 0, 1], "r2SCAN_relaxations_in_the_small_cell": 186, "r2SCAN_relaxations_in_the_main_cell": 7, "HSE06_relaxations": 1}, "host_crystal": {"lattice": "relaxed in r²SCAN", "primitive_cell_Å": ["5.0785 5.0785 5.0785", "5.0785 -5.0785 -5.0785", "-5.0785 5.0785 -5.0785"], "atoms_Å": ["In 0.0000 0.0000 0.0000", "In 0.0000 5.0785 0.0000", "In 0.0000 0.0000 -5.0785", "In 5.0785 0.0000 0.0000", "In -2.1945 5.0785 -2.5393", "In 7.2731 0.0000 -2.5393", "In 2.1945 0.0000 -2.5393", "In 2.8840 5.0785 -2.5393", "In 2.5393 2.8840 0.0000", "In 2.5393 2.1945 -5.0785", "In 7.6178 2.1945 0.0000", "In -2.5393 2.8840 -5.0785", "In 0.0000 2.5393 -7.2731", "In 5.0785 2.5393 2.1945", "In 5.0785 2.5393 -2.8840", "In 0.0000 2.5393 -2.1945", "O 0.9685 1.4232 -3.7361", "O 4.1100 3.6553 -1.3424", "O -0.9685 3.6553 -3.7361", "O 6.0471 1.4232 -1.3424", "O 0.9685 8.7339 -1.3424", "O 4.1100 -3.6553 -3.7361", "O -0.9685 6.5017 -1.3424", "O 6.0471 -1.4232 -3.7361", "O 1.3424 6.0471 -3.6553", "O 3.7361 -0.9685 -1.4232", "O 1.3424 4.1100 -1.4232", "O 3.7361 0.9685 -3.6553", "O 3.7361 6.0471 3.6553", "O 1.3424 -0.9685 -8.7339", "O 3.7361 4.1100 1.4232", "O 1.3424 0.9685 -6.5017", "O 1.4232 6.4210 0.9685", "O 3.6553 -1.3424 -6.0471", "O 3.6553 6.4210 -0.9685", "O 1.4232 -1.3424 -4.1100", "O 3.6553 3.7361 -4.1100", "O 1.4232 1.3424 -0.9685", "O 1.4232 3.7361 -6.0471", "O 3.6553 1.3424 0.9685"], "static_permittivity_in_r2SCAN_xx_yy_zz": [10.5, 10.5, 10.5], "supercells": {"small": {"atoms": 80, "nearest_image_Å": 10.2}, "main": {"atoms": 160, "nearest_image_Å": 14.4, "matrix": [[-1, 1, 0], [-1, -1, -2], [-1, -2, -1]], "k_point": [-0.02, 0.52, -0.25]}, "large": {"atoms": 320, "nearest_image_Å": 17.6}}}, "notes_on_the_results": {"notes_with_values_in_HSE06_unless_they_name_another_method": ["In HSE06 the host traps a hole by itself, 0.11 eV from the band's edge, so a further one that a defect holds no more than 0.05 eV deeper isn't counted."]}, "run_times": ["search of many r²SCAN relaxations, four at a time, in the small cell, 3 runs (81 atoms): 414 to 1,621 s each on 16 vCPUs (AMD EPYC).", "r²SCAN relaxation, in the main cell, 8 runs: 64 to 186 s each on 8 vCPUs (AMD EPYC).", "HSE06 band edges, in the primitive cell (40 atoms): 15 s on 32 vCPUs (AMD EPYC).", "r²SCAN band edges, in the primitive cell, 2 runs (40 atoms): 7 to 12 s each on 32 vCPUs (AMD EPYC).", "HSE06 relaxation, in the main cell, 2 runs: 6 to 7 s each on one H100.", "r²SCAN relaxation, in the large cell: 54 s on 32 vCPUs (AMD EPYC).", "r²SCAN relaxation, in the large cell: 7 s on one H100.", "PBE0 relaxation, in the main cell, 2 runs: 7 s each on one H100.", "PBE0 band edges, in the primitive cell (40 atoms): 12 s on 32 vCPUs (AMD EPYC)."]}